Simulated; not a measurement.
{"formula": "Rb2In2B2P4O16(OH)2", "space_group": "P-1", "property": "electronic permittivity and Born charges", "method": {"name": "HSE06 perturbation theory, with the ions held, on the structure from r²SCAN", "program": "dft", "known_error": "In our tests of HSE06 on 19 crystals without moments, the electronic permittivity was typically 2% from the measured one, and at worst 35% too low, but no tested crystal was molecular or hydrogen-bonded."}, "notes": ["The indices and the reflectance, at normal incidence, hold well below the gap and above the vibrations, and the polarisability is by Clausius and Mossotti's relation. A single permittivity is a mean over directions, and the single index and the reflectance follow from the mean electronic permittivity. The principal indices are listed lowest first, and the birefringence is their spread.", "Tensors have x along a and y in the plane of a and b, and a Born tensor is that of the atom at its site's listed position, with a row for each direction of the field. An element's sites are numbered in the structure's order.", "The structure's stability wasn't tested in HSE06.", "The remaining notes are on the crystal's structure and ground state.", "The gap in r²SCAN is typically 20 to 30% too narrow, by our tests."], "structure": {"cell": {"a": 5.342, "b": 8.405, "c": 8.461, "alpha": 87.72, "beta": 80.11, "gamma": 86.92}, "sites": [["Rb", "2i", 0.2232, 0.3288, 0.1173], ["In", "2i", 0.2192, 0.8116, 0.2055], ["H", "2i", 0.0961, 0.8771, 0.5284], ["B", "2i", 0.3912, 0.7278, 0.5632], ["P", "2i", 0.284, 0.9345, 0.8092], ["P", "2i", 0.3087, 0.4186, 0.6943], ["O", "2i", 0.0363, 0.9844, 0.7453], ["O", "2i", 0.0633, 0.3602, 0.7906], ["O", "2i", 0.2197, 0.808, 0.4628], ["O", "2i", 0.2248, 0.818, 0.9532], ["O", "2i", 0.2508, 0.5979, 0.6566], ["O", "2i", 0.3729, 0.3304, 0.5334], ["O", "2i", 0.4264, 0.075, 0.8469], ["O", "2i", 0.4617, 0.841, 0.6728], ["O", "2i", 0.4697, 0.5991, 0.2132]], "relaxed_in": "r²SCAN", "starting_structure": "a measured one from the Crystallography Open Database"}, "values": {"electronic_permittivity": 2.54, "refractive_index": 1.59, "principal_refractive_indices": [1.584, 1.593, 1.599], "birefringence": 0.015, "reflectance_below_the_gap": 0.052, "electronic_polarisability_Å3_per_formula_unit": 30.2, "electronic_permittivity_tensor": [[2.53, -0.02, 0], [-0.02, 2.54, 0], [0, 0, 2.54]], "born_charges_e": [{"site": "Rb", "mean": 1.27, "tensor": [[1.3, 0.02, 0.01], [0.01, 1.27, 0.13], [0.01, 0.11, 1.24]]}, {"site": "In", "mean": 3.49, "tensor": [[3.83, -0.12, 0.01], [0.08, 3.25, -0.28], [0.12, -0.32, 3.38]]}, {"site": "H", "mean": 0.52, "tensor": [[0.4, -0.02, 0.04], [-0.03, 0.51, 0.16], [-0.04, 0.21, 0.64]]}, {"site": "B", "mean": 2.62, "tensor": [[2.02, -0.26, -0.06], [0.11, 2.96, -0.01], [-0.07, 0.25, 2.89]]}, {"site": "P1", "mean": 3.51, "tensor": [[3.45, 0.41, 0.44], [-0.24, 3.52, 0.24], [-0.2, -0.31, 3.54]]}, {"site": "P2", "mean": 3.57, "tensor": [[3.62, -0.03, -0.48], [-0.21, 3.66, -0.52], [-0.06, -0.08, 3.44]]}, {"site": "O1", "mean": -1.74, "tensor": [[-2.24, 0.53, -0.33], [0.65, -1.61, -0.01], [-0.25, 0.01, -1.36]]}, {"site": "O2", "mean": -1.7, "tensor": [[-2.25, -0.55, 0.54], [-0.58, -1.51, 0.31], [0.48, 0.22, -1.35]]}, {"site": "O3", "mean": -1.38, "tensor": [[-1.23, 0.31, -0.37], [0.35, -1.16, 0.2], [-0.39, 0.1, -1.75]]}, {"site": "O4", "mean": -1.73, "tensor": [[-1.25, -0.08, -0.06], [-0.06, -1.45, 0.41], [0.03, 0.7, -2.5]]}, {"site": "O5", "mean": -1.75, "tensor": [[-1.11, -0.03, 0.23], [-0.11, -2.81, 0.71], [0.26, 0.54, -1.34]]}, {"site": "O6", "mean": -1.61, "tensor": [[-1.31, 0.32, 0.57], [0.26, -1.34, -0.5], [0.57, -0.66, -2.19]]}, {"site": "O7", "mean": -1.66, "tensor": [[-1.95, -0.85, -0.11], [-0.75, -1.91, -0.1], [-0.02, 0.01, -1.12]]}, {"site": "O8", "mean": -1.73, "tensor": [[-1.21, 0.07, -0.02], [0.1, -1.88, -0.94], [0.05, -0.89, -2.11]]}, {"site": "O9", "mean": -1.66, "tensor": [[-2.08, 0.28, -0.4], [0.42, -1.5, 0.2], [-0.5, 0.1, -1.41]]}]}, "ground_state": {"method": "r²SCAN", "program": "dft", "energy_above_hull_meV_per_atom": 0, "magnetic_order": "none"}, "run_times": {"this_property": ["HSE06 single point (30 atoms, 8 k-points): 18 s on 16 vCPUs (Intel Xeon).", "HSE06 DFPT permittivity and Born charges with their ground state (30 atoms, 8 k-points, further k-points of its own for the field's response): 3.1 min on 16 vCPUs (Intel Xeon).", "Together these used 54 vCPU-minutes."]}}